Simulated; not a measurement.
{"formula": "WO3", "space_group": "P2_1/c", "property": "an insulator's quasiparticle gap, as photoemission measures it", "method": {"name": "G₀W₀, starting from the crystal as relaxed in r²SCAN", "program": "dft", "settings": {"start": "r²SCAN"}, "as_run": ["G₀W₀ from r²SCAN, by the DFT code, on the structure that r²SCAN relaxed in the DFT code, with the screening's full dependence on frequency and without spin–orbit coupling or phonons."], "by_quantity": ["band gap, least direct gap: G₀W₀ from r²SCAN"], "in_general": "One step of many-body perturbation theory corrects a starting functional's band edges for screened exchange and correlation. Excitons, phonons and spin–orbit coupling, which usually lower absorption edges, are left out. Started from r²SCAN it averaged 0.1 eV above 24 simple solids' measured gaps, and started from HSE06 0.3, scattering by 0.2. From r²SCAN, shallow filled d levels left gaps too narrow, by 1.4 eV in CuCl and 0.5 in ZnO, probably partly because our basis is incomplete. The DFT code calculates the quasiparticle levels. Our own scripts extrapolate them in plane waves and k-points, interpolate the corrections onto the crystal's denser bands, and for heavy atoms may estimate spin–orbit coupling from its effect in r²SCAN."}, "notes": ["G₀W₀ from r²SCAN, by the DFT code, on the structure that r²SCAN relaxed in the DFT code, with the screening's full dependence on frequency and without spin–orbit coupling or phonons."], "caution": "Some of these results are doubtful; see the notes after them.", "values": {"band_gap_by_G₀W₀_from_r²SCAN_in_eV": 3.12, "least_direct_gap_by_G₀W₀_from_r²SCAN_in_eV": 3.12, "excess_of_the_least_direct_gap_over_the_band_gap_by_G₀W₀_from_r²SCAN_in_eV": 0}, "structure": {"cell": {"a": 7.341, "b": 7.554, "c": 10.603, "beta": 133.12}, "sites": [["W", "4e", 0.0331, 0.0301, 0.2807], ["W", "4e", 0.4688, 0.5255, 0.7168], ["O", "4e", 0.0229, 0.2406, 0.7353], ["O", "4e", 0.2134, 0.0106, 0.9951], ["O", "4e", 0.2238, 0.0355, 0.5055], ["O", "4e", 0.2787, 0.5339, 0.2787], ["O", "4e", 0.2801, 0.5336, 0.7807], ["O", "4e", 0.5026, 0.7405, 0.2206]], "relaxed_in": "r²SCAN", "starting_structure": "a measured one from the Crystallography Open Database"}, "notes_on_the_results": {"notes": ["Band gap by G₀W₀: 3.12 eV, direct, at Γ. Other k-points, in another valley or along a flat band, lie so near an edge in energy that whether the gap is direct is too close to tell. Taken at face value, the valence band is 0.01 eV lower at the zone-boundary point k = (0, 0, 0.5) than at Γ, and the conduction band is 0.03 eV higher at the zone-boundary point k = (0, 0, 0.5) than at Γ. Here k is in the reciprocal axes of the conventional cell.", "In r²SCAN, G₀W₀'s two edge states lie 2.04 eV apart. With bare exact exchange in place of r²SCAN's exchange and correlation they would lie 11.4 eV apart, so screening takes back 8.3 eV. The quasiparticles' weights Z are 0.73 at the top and 0.79 at the bottom.", "Convergence: 16 k-points, with the screening and the empty bands cut off at 100 eV, give an unconverged 2.88 eV. Extrapolating the mesh, from 8 and 16 points, changes that by +0.03 eV. Extrapolating the basis, by runs with harder PAW files and cutoffs of up to 260 eV on a coarser mesh, and by a remainder that is fitted to higher cutoffs in small cells, changes it by +0.22 eV. The numerical error is about ±0.07 eV, mostly from the basis.", "Spin–orbit coupling narrows r²SCAN's gap by 0.08 eV, and with its effect on each edge G₀W₀ would give about 3.05 eV."], "on_the_method": {"caveats": ["The numerical error is about ±0.07 eV, mostly from the basis."], "uncertainty_of_the_calculation": {"band gap": "0.07 eV"}}}, "run_times": {"this_calculation": ["G₀W₀@r²SCAN quasiparticle energies with their ground state, 2 runs (32 atoms): 57 s (2×2×2 k-mesh, 1,103 bands, 100 eV screening cutoff) and 57 s (2 k-points, 2,250 bands, 165 eV screening cutoff) on 16 vCPUs (AMD EPYC).", "G₀W₀@r²SCAN quasiparticle energies with their ground state, 2 runs (32 atoms): 90 s (16 k-points, 1,103 bands, 100 eV screening cutoff) and 2.6 min (2 k-points, 4,270 bands, 260 eV screening cutoff) on 60 vCPUs (Intel Xeon).", "G₀W₀@r²SCAN quasiparticle energies with their ground state, 2 runs (32 atoms, 2 k-points): 23 s (1,103 bands, 100 eV screening cutoff) and 85 s (1,233 bands, 105 eV screening cutoff) on 4 vCPUs (AMD EPYC).", "r²SCAN+SOC single point with band energies (32 atoms, 3×3×3 k-mesh, with a search for the band edges over many further k-points): 31 s on 16 vCPUs (Intel Xeon).", "Together these used 4.9 vCPU-hours."]}}